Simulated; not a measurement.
{"formula": "AuP2O6", "space_group": "C2/c", "property": "relaxed structure and formation energy", "method": {"name": "r²SCAN", "program": "dft", "known_error": "On oxides and halides in our tests, it missed measured formation enthalpies by 0.07 eV per atom and volumes by 1% on average. Its competing phases and elements may have used any of our builds. Put on one zero, their energies agreed within 0.13 meV per atom in nine of ten, but about one magnetic run in fifty ended in another state."}, "notes": ["A learned potential took the relaxation's first steps, and DFT finished it. No distortion of lower symmetry was looked for, except any that an order of spins or orbitals brings, so the crystal may be unstable against one.", "The values with spin–orbit coupling rest on a further run, with no atom moved and the spins started along c. All the others leave it out.", "The hull is built from a list of measured and predicted phases of these elements, in the same method. Most of those were relaxed by a learned potential and then loosely by DFT, which in a few left the potential's cell as it was.", "In our tests the cohesive energies of 22 transition metals missed by 0.4 eV per atom on average, and a compound carries its elements' errors in proportion.", "A label such as O1 counts that element's sites, in the structure's order.", "The formation energy is relative to fcc Au, black P (measured enthalpies usually start from red P or else from white P, which lies higher) and O₂ molecules.", "Our list of phases has no other structure of this formula, so none was compared.", "r²SCAN can choose the wrong magnetic order, or give one to a crystal that really has none."], "caution": "Some of these results are doubtful; see the notes after them.", "values": {"formation_energy_eV_per_atom": -1.696, "energy_above_hull_meV_per_atom": 40, "cohesive_energy_eV_per_atom": 4.72, "band_gap_eV": 1.25, "gap_is_direct": false, "least_direct_gap_eV": 1.35, "density_g_per_cm3": 4.55, "volume_Å3_per_atom": 14.39, "magnetic_order": "antiferromagnetic", "kind_of_order_is_decided_in_this_method": true, "net_moment_μB_per_formula_unit": 0.0, "formation_energy_with_spin_orbit_eV_per_atom": -1.697, "band_gap_with_spin_orbit_eV": 1.17, "dimensions_of_bonding": 3, "is_polar": false, "nearest_neighbours_Å": {"P–O": 1.49, "Au–O": 2.12}, "neighbours": {"Au": "4 O (2 at 2.12 and 2 at 2.13 Å) [AuO₄ square, angles 88 to 95°]", "P": "4 O (2 at 1.49, 1 at 1.59 and 1 at 1.61 Å)", "O1": "1 P at 1.49 Å and 1 Au at 2.12 Å (P–O–Au 130°)", "O2": "1 P at 1.49 Å and 1 Au at 2.13 Å (P–O–Au 133°)", "O3": "2 P at 1.59 and 1.61 Å (133° apart)"}, "lowest_mixture_of_other_formulas": [{"formula": "P2O5", "space_group": "Pnma", "share_of_atoms": 0.518, "formation_energy_eV_per_atom": -2.118, "structure_is_from": "the Materials Project"}, {"formula": "AuPO4", "space_group": "C2/c", "share_of_atoms": 0.444, "formation_energy_eV_per_atom": -1.435, "structure_is_from": "the Materials Project"}, {"formula": "Au", "share_of_atoms": 0.037}], "energy_above_that_mixture_meV_per_atom": 40}, "structure": {"cell": {"a": 9.276, "b": 12.212, "c": 4.6, "beta": 96.28}, "sites": [["Au", "4e", 0, 0.2195, 0.25], ["P", "8f", 0.2243, 0.4258, 0.451], ["O", "8f", 0.1163, 0.0946, 0.4956], ["O", "8f", 0.1213, 0.3373, 0.515], ["O", "8f", 0.1838, 0.4658, 0.1233]], "relaxed_in": "r²SCAN", "before_relaxation": {"source": "a calculated one from the Alexandria database", "space_group": "C2/c", "cell": {"a": 9.732, "b": 12.39, "c": 4.685, "beta": 98.73}, "sites": [["Au", "4e", 0, 0.2203, 0.25], ["P", "8f", 0.2248, 0.4261, 0.4556], ["O", "8f", 0.1209, 0.0939, 0.4806], ["O", "8f", 0.1252, 0.3379, 0.5075], ["O", "8f", 0.1853, 0.4677, 0.1292]]}}, "notes_on_the_results": {"notes": ["In a separate calculation of its elastic constants at 0 K, a strain lowered the structure's energy, so it came out mechanically unstable. These values are for it undistorted.", "Through its 4 O, Au shares corners with 4 P. Through its 4 O, P shares corners with 2 Au and 2 P (P–O–P 133°).", "The band gap is indirect, from the zone-boundary point k = (0, 0, 0.5) to a point near k = (0.67, 0, −0.17). The least direct gap lies at the zone-boundary point k = (0, 0, 0.5). Here k is in the reciprocal axes of the conventional cell.", "Without a U, the gap in r²SCAN of a compound with moments on an open d shell can be several times too narrow."]}, "run_times": {"relaxation_and_ground_state": ["The learned potential PET-MAD, first guess at the structure, which DFT may not use (18 atoms): 16 s on 4 vCPUs (AMD EPYC).", "r²SCAN single point, 7 runs (18 atoms): from 7 s (30 k-points, light settings) to 18 s (32 k-points, spin-polarised) on 4 vCPUs (AMD EPYC), summing to 94 s.", "r²SCAN single point, 9 runs (spin-polarised): from 7 s (36 atoms, 15 k-points, light settings) to 21 s (18 atoms, 144 k-points) on 16 vCPUs, summing to 1.7 min.", "r²SCAN relaxation (18 atoms, 32 k-points, spin-polarised, 9 steps): 14 s on 16 vCPUs (AMD EPYC).", "r²SCAN single point with band energies, 3 runs (18 atoms, 144 k-points, spin-polarised): from 25 s (bands at 20 k-points) to 37 s (bands at 96 k-points) on 16 vCPUs (AMD EPYC), summing to 93 s.", "r²SCAN single point with band energies (18 atoms, 30 k-points, bands at 12 k-points, spin-polarised): 31 s on 4 vCPUs (AMD EPYC).", "r²SCAN+SOC single point with band energies (18 atoms, 30 k-points, bands at 12 k-points): 72 s on 16 vCPUs (AMD EPYC).", "Together these used 85 vCPU-minutes."]}}